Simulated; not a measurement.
{"formula": "CuNbS2", "space_group": "P6_3/mmc", "property": "Bader charges", "method": {"name": "r²SCAN, with Bader's analysis of the density", "program": "our DFT code", "known_error": "In our tests on over 100 crystals, our DFT code's and VASP's mean charges of an element differed by 0.01 e in the median, and by about 0.3 e at most, in perchlorates, where our DFT code's match a calculation with all the electrons."}, "notes": ["A Bader charge is not an oxidation state: in a salt it's usually smaller, and in an alloy it also counts how the atoms share the space.", "Our own script averages the atoms' charges, and gives any maximum of the density on a bond between two like atoms of a non-metal or metalloid to those atoms.", "The remaining notes are on the crystal's structure and ground state.", "r²SCAN puts Cu's and Ag's filled d levels too high, so such a compound's gap is typically 0.6 to 1.1 eV too narrow, and can close."], "structure": {"cell": {"a": 3.353, "c": 14.755}, "sites": [["Cu", "2a", 0, 0, 0], ["Nb", "2c", "1/3", "2/3", 0.25], ["S", "4e", 0, 0, 0.1451]], "relaxed_in": "r²SCAN", "starting_structure": "a calculated one from the Alexandria database"}, "values": {"mean_charges_e": {"Cu": 0.41, "Nb": 1.52, "S": -0.97}, "mean_basin_volumes_Å3": {"Cu": 18.0, "Nb": 13.3, "S": 20.3}}, "ground_state": {"method": "r²SCAN", "program": "our DFT code", "energy_above_hull_meV_per_atom": 86, "magnetic_order": "none"}, "run_times": {"this_property": ["Our DFT code, r²SCAN single point with Bader charges (8 atoms, 363 k-points): 14 s on 4 vCPUs (AMD EPYC)."]}}